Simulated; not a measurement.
{"title": "Dissociative adsorption, on bare Co(0001): AlHMe₂ monomer dissociates at its bond to H", "sort": "dissociative adsorption", "process": "Steps of this sort occur in chemical vapour and atomic layer deposition. These molecules and this surface are one of many combinations that were calculated for comparison, and need not be a working process.", "equation": "AlHMe₂ → AlMe₂* + H*", "notation": "A star marks what is bound to the surface. Me is methyl. AlHMe₂ arrives as a monomer. Such compounds can form dimers or chains, and the energies leave out what it takes to part those.", "surface": "bare Co(0001)", "molecules": ["AlHMe₂, hydridodimethylaluminium (DMAH)"], "series": [{"series": "on several surfaces: AlHMe₂ monomer dissociates at its bond to H", "what_changes": "the surface", "here": "bare Co(0001)"}], "method": {"slab": "The slab was cut from the bulk crystal, with 4 atomic layers. The lowest 2 are held at the bulk's places. The cell has r²SCAN+rVV10's own lattice constants. For this record DFT relaxed all but the 32 held atoms of the slab's 64 (Co₆₄), in a periodic cell of 9.85 by 9.85 Å at 120° (0.84 nm²) that is 25 Å high.", "dft": "Plane-wave PAW DFT in our DFT code, with a cutoff of 510 eV (around which the plane waves fade out), a 3×3 mesh of k-points shifted from Γ by 0.5 and 0.5 of a step, Gaussian smearing of 0.2 eV and a dipole correction. Each gas is one molecule in a box, at the same cutoff. Structures were converged on r²SCAN+rVV10's own forces, to 0.03 eV/Å unless a doubt says otherwise, by our optimiser, in which a learned potential only chooses the next point. Each energy is then a single point with a search for lower electronic states, magnetic ones included. That search keeps the metal's magnetic order.", "search": "Paths were searched with the potential PET-OMat (PET-OMat-S 1.0, learned from PBE with spin), with D3(BJ) added. From 2 choices of reacting atoms it relaxed 224 poses with the bonds half made, tried to climb from 42 of them to saddles, and drove the bonds from 20 other starts, and found 22 paths, repeats included. The choices were of these sorts: over one Co atom; with the molecule's Al brought to a Co atom bonded to nine Co, and its H to a Co atom bonded to nine Co. A second learned potential made 101 further searches for saddles and relaxed 200 poses of the adsorbed gas. One of the lowest paths was then tried in DFT. A lower path, or another reaction altogether, may exist. Any barrier between the gas and the path's start wasn't searched for in DFT.", "zero_point_terms": "They are harmonic, from the vibrations of 11 atoms at and around the reacting bonds, with all the others held. Each is for r²SCAN+rVV10's own states, and needn't suit a method whose value is between others."}, "known_errors": ["This sort of step missed our check against measurements. Against 10 barriers from the gas to the dissociation of H₂, CH₄ and NH₃ on elemental metals, derived from experiments, r²SCAN+rVV10 was off by 0.34 eV on average (55% of their mean size), and too low in 9. Of 24 differences over 0.3 eV between those cases, r²SCAN+rVV10 had the right sign in 24, and was off by 0.26 eV (35%) on average. Most of the references are for a rigid face, where ours relaxes. That of H₂ on Ru is on the way in from the gas, where ours is a later saddle. No precursor was checked.", "In 97 random steps of this kind, searched with one potential, a second search with twice the tries found a path more than 0.1 eV lower, or one with no barrier, in 16, where barriers averaged 0.9 eV. Three slower ones hadn't ended, and neither search can find a mechanism that wasn't among its routes.", "On our structures, mostly of non-metals, VASP's single points repeated 133 of r²SCAN+rVV10's barriers to 0.008 eV on average (1% of their mean size), and 159 reaction energies to 0.012 eV (1%). A finer k-mesh moved such values by under 0.01 eV on average (under 1%), and by 0.17 eV at most.", "Energies are electronic ones, extrapolated to no smearing, with no zero-point, thermal or entropy terms and no spin–orbit coupling. They hold for this slab and coverage, and the slab's size wasn't varied for this case."], "reacting_bonds": {"site_and_mechanism": "over one Co atom", "bonds_to_break": ["Al65–H66"], "pairs_that_the_search_drew_together": ["Al65–Co52", "H66–Co52"]}, "outcome": "No barrier was found along this path. DFT followed it downhill to the reacted state. It starts 0.40 eV below the reactants apart, with the gas's nearest atom 2.8 Å from one of the surface's.", "values": [{"quantity": "barrier from the path's start to its end", "definition": "No saddle was found, in r²SCAN+rVV10. The other methods didn't test that.", "eV": {"r²SCAN+rVV10": 0.0}}, {"quantity": "reaction energy", "definition": "The energy of the path's end less that of the reactants apart. It's negative where the step releases energy. The product is the minimum in which this path ends, and may not be the lowest.", "eV": {"r²SCAN+rVV10": -2.44, "rev-vdW-DF2": -2.23, "RPBE": -1.32}, "zero_point_term_to_add_eV": {"r²SCAN+rVV10": 0.02}}, {"quantity": "reaction energy to the lowest product found", "definition": "The same equation's energy, to the lowest product of a separate search over sites and conformers, which a learned potential proposed and DFT relaxed. No path to that product was calculated. This case's series take this value. Its route or site, before it relaxed: over one Co atom. In it Al65 is bonded to C67, C71, Co56, Co51 and Co52; H66 is bonded to Co52, Co64 and Co49.", "eV": {"r²SCAN+rVV10": -2.51, "rev-vdW-DF2": -2.22, "RPBE": -1.32}}], "states": {"about": "All of these are r²SCAN+rVV10's, unless a key names another method. An atom's number is its place in the cell, and a bonded neighbour is any atom within about 1.3 times the sum of the covalent radii, which at a saddle can be a mere contact. Energies count from the surface before the step, with any arriving gas far away. Atoms' moments are Hirshfeld's. Where a molecule has no bound empty level, its LUMO is a state of its box. A d band's centre is taken from 10 eV below the Fermi level to 5 eV above. The dipole is the whole cell's, and is positive where its positive end is on top.", "in_order": [{"state": "the surface before the step", "is": "a minimum", "bonded_neighbours_Å": {"Co52": "9 Co at 2.39 to 2.46"}, "bader_charges_e": {"Co52": -0.02}, "moments_muB": {"cell": 114.57, "Co52": 1.8}, "work_function_eV": 5.11, "d_band_centres_from_the_fermi_level_eV": {"Co52": -1.72}, "cell's_moment_by_method_muB": {"r²SCAN+rVV10": 114.6, "rev-vdW-DF2": 106.6, "RPBE": 107.5}, "dipole_e_Å": 0.02}, {"state": "the arriving gas", "is": "a molecule of AlC₂H₇", "lengths_Å": {"Al65–H66": 1.59}, "bonded_neighbours_Å": {"Al65": "H66 1.59, C67 1.95, C71 1.95", "H66": "Al65 1.59"}, "bader_charges_e": {"Al65": 2.32, "H66": -0.77}, "homo_lumo_gap_eV": {"r²SCAN+rVV10": 5.52}}, {"state": "the path's start", "is": "no minimum, but the point from which DFT's free relaxation began, as the potential's search placed it", "energy_eV": -0.4, "lengths_Å": {"Al65–H66": 1.61, "Al65–Co52": 3.97, "H66–Co52": 2.78}}, {"state": "the path's end", "is": "a minimum", "energy_eV": -2.44, "lengths_Å": {"Al65–H66": 3.09, "Al65–Co52": 2.57, "H66–Co52": 1.7}, "bonded_neighbours_Å": {"Co52": "H66 1.70, 9 Co at 2.42 to 2.49, Al65 2.57", "Al65": "C67 1.95, C71 2.01, Co53 2.45, Co56 2.53, Co52 2.57", "H66": "Co52 1.70, Co63 1.76, Co64 1.77"}, "bader_charges_e": {"Co52": -0.18, "Al65": 2.15, "H66": -0.35, "sum over the atoms from the gas": 0.34}, "moments_muB": {"cell": 114.24, "Co52": 1.55, "Al65": -0.08, "H66": -0.01}, "work_function_eV": 4.63, "dipole_e_Å": 0.24, "other_bonds_since_the_reactants": "Co53–Al65, Co56–Al65, Co63–H66 and Co64–H66 formed"}]}, "structures": {"about": "Positions in Å of the reacting groups and the atoms that hold them, with the vacuum along +z. The slab is periodic in its plane, so two bonded atoms may be printed a cell apart. The minima and saddles are r²SCAN+rVV10's.", "the path's start": "Co52 -2.47 7.11 12.07; Co53 -1.23 9.25 12.00; Co56 0.00 7.11 11.99; Co63 -3.70 4.97 11.99; Co64 -4.94 7.11 11.99; Al65 -1.85 7.47 15.97; H66 -2.80 6.88 14.82; C67 -2.29 9.18 16.78; H68 -2.87 9.85 16.15; H69 -1.40 9.72 17.12; H70 -2.88 8.99 17.69; C71 -0.42 6.37 16.71; H72 -0.51 6.34 17.81; H73 -0.40 5.34 16.35; H74 0.56 6.81 16.51", "the path's end": "Co52 -2.48 7.12 12.03; Co53 -1.24 9.26 11.95; Co56 0.01 7.10 12.15; Co63 -3.69 4.98 12.03; Co64 -4.92 7.11 12.02; Al65 -1.27 8.07 14.10; H66 -3.65 6.41 13.04; C67 -2.21 8.82 15.63; H68 -3.24 9.11 15.39; H69 -1.69 9.72 15.98; H70 -2.24 8.11 16.46; C71 0.26 6.90 14.67; H72 0.81 7.58 15.33; H73 -0.23 6.13 15.27; H74 1.02 6.38 14.08"}, "run_times": ["search for the step's paths with the learned potential PET-OMat and D3(BJ) (74 atoms): 1,015 s on 16 vCPUs (Intel Xeon).", "first guesses at the step's saddles with the learned potential PET-OMat and D3(BJ) (74 atoms): 112 s on 16 vCPUs (Intel Xeon).", "searches for saddles and their ends with a learned potential, and not DFT, 2 runs (74 atoms): 18 to 20 s each on one shared H100.", "relaxations with a learned potential, and not DFT, 2 runs (74 atoms): 21 to 31 s each on one shared H100.", "checks of the proposed structures with the learned potential PET-OMat and D3(BJ), 2 runs (74 atoms): 12 to 57 s each on 8 vCPUs (AMD EPYC, Intel Xeon).", "r²SCAN+rVV10 relaxation in our DFT code, with the learned potential PET-OMat choosing the steps, 6 runs (64 to 74 atoms): 420 to 2,040 s each on 16 vCPUs (AMD EPYC, Intel Xeon).", "r²SCAN+rVV10 single point in our DFT code, with a search for lower electronic states, 8 runs (64 to 74 atoms): 278 to 682 s each on 16 vCPUs (AMD EPYC, AMD EPYC 9755, Intel Xeon).", "r²SCAN+rVV10 relaxation of a molecule in our DFT code, with the learned potential PET-MAD choosing the steps (10 atoms): 75 s on 8 vCPUs (Intel Xeon).", "r²SCAN+rVV10 single point of a molecule in our DFT code, with a search for lower electronic states (10 atoms): 65 s on 8 vCPUs (Intel Xeon).", "r²SCAN+rVV10 search for saddles and their ends in our DFT code, with the learned potential PET-OMat choosing the steps (74 atoms): 2,362 s on 16 vCPUs (Intel Xeon).", "search for the lowest product with the learned potential PET-OMat and D3(BJ) (74 atoms): 195 s on 16 vCPUs (AMD EPYC).", "rev-vdW-DF2 single point in our DFT code, with a search for lower electronic states, 3 runs (64 to 74 atoms): 199 to 960 s each on 16 vCPUs (AMD EPYC, Intel Xeon).", "RPBE single point in our DFT code, with a search for lower electronic states, 3 runs (64 to 74 atoms): 176 to 257 s each on 16 vCPUs (AMD EPYC, Intel Xeon 6975P-C).", "rev-vdW-DF2 single point of a molecule in our DFT code, with a search for lower electronic states (10 atoms): 27 s on 8 vCPUs (Intel Xeon).", "RPBE single point of a molecule in our DFT code, with a search for lower electronic states (10 atoms): 13 s on 8 vCPUs (Intel Xeon).", "r²SCAN+rVV10 force constants by finite differences in our DFT code, 2 runs (64 to 74 atoms): 663 to 2,966 s each on 16 vCPUs (AMD EPYC).", "r²SCAN+rVV10 force constants by finite differences in our DFT code (10 atoms): 367 s on 8 vCPUs (Intel Xeon)."]}